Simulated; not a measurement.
{"formula": "C32H28Cl4CuN6O2", "space_group": "P-1", "property": "band gap", "method": {"name": "HSE06, without phonons or spin–orbit coupling", "program": "dft", "known_error": "In our tests on nine magnetic oxides of copper, HSE06's gap was always wider than the measured one, by 1.4 eV on average."}, "notes": ["Excitations within a partly filled d shell can absorb light far below this gap.", "Coordinates of k are in the reciprocal axes of the conventional cell.", "The remaining notes are on the crystal's structure and ground state.", "r²SCAN+rVV10 can choose the wrong magnetic order, or give one to a crystal that really has none."], "caution": "The crystal's structure or ground state is in some doubt; see the notes after the results.", "values": {"band_gap_eV": 3.26, "gap_type": "direct", "valence_top_at": "zone-boundary point k = (0, 0.5, 0.5)", "conduction_bottom_at": "zone-boundary point k = (0, 0.5, 0.5)", "least_direct_gap_eV": 3.26, "sizes_of_the_largest_moments_within_atomic_spheres_μB": {"Cu": 0.68}}, "structure": {"cell": {"a": 7.015, "b": 8.255, "c": 14.151, "alpha": 73.52, "beta": 80.69, "gamma": 80.25}, "sites": [["N", "2i", 0.0663, 0.2282, 0.112], ["N", "2i", 0.1143, 0.1772, 0.031], ["N", "2i", 0.1524, 0.3668, 0.0966], ["H", "2i", -0.0037, 0.4216, 0.2218], ["H", "2i", 0.0795, 0.9283, 0.4103], ["H", "2i", 0.1065, 0.8828, 0.2418], ["H", "2i", 0.1126, 0.5905, 0.1384], ["H", "2i", 0.1464, 0.5586, 0.3334], ["H", "2i", 0.2346, 0.0952, 0.4791], ["H", "2i", 0.2382, 0.7933, 0.7502], ["H", "2i", 0.328, 0.5182, 0.979], ["H", "2i", 0.3639, 0.3584, 0.8141], ["H", "2i", 0.4328, 0.1413, 0.8779], ["H", "2i", 0.4194, 0.5151, 0.4312], ["H", "2i", 0.4948, 0.1945, 0.7074], ["H", "2i", 0.521, 0.1494, 0.5411], ["H", "2i", 0.4907, 0.25, 0.1521], ["Cu", "1a", 0, 0, 0], ["C", "2i", 0.0289, 0.1253, 0.7088], ["C", "2i", 0.0459, 0.0999, 0.615], ["C", "2i", 0.1307, 0.4539, 0.1742], ["C", "2i", 0.1897, 0.1629, 0.7414], ["C", "2i", 0.2222, 0.111, 0.5534], ["C", "2i", 0.2311, 0.2809, 0.9635], ["C", "2i", 0.2545, 0.4062, 0.0054], ["C", "2i", 0.2814, 0.4824, 0.3144], ["C", "2i", 0.2998, 0.4108, 0.2345], ["C", "2i", 0.3119, 0.2451, 0.8669], ["C", "2i", 0.3684, 0.1688, 0.682], ["C", "2i", 0.3826, 0.1431, 0.5879], ["C", "2i", 0.3723, 0.7153, 0.7323], ["C", "2i", 0.3924, 0.6382, 0.6555], ["C", "2i", 0.4345, 0.4585, 0.3697], ["C", "2i", 0.4722, 0.31, 0.2126], ["O", "2i", 0.1562, 0.1945, 0.8326], ["Cl", "2i", 0.1966, 0.6603, 0.5889], ["Cl", "2i", 0.2929, 0.8302, 0.0091]], "relaxed_in": "r²SCAN+rVV10", "starting_structure": "a measured one from the Crystallography Open Database"}, "ground_state": {"method": "r²SCAN+rVV10", "program": "dft", "energy_above_hull_meV_per_atom": 300, "band_gap_eV": 1.52, "magnetic_order": "ferromagnetic", "kind_of_order_is_decided_in_this_method": false}, "notes_on_the_results": {"notes": ["Both edges belong to the minority spin.", "The remaining notes are on the crystal's structure and ground state.", "Its volume ends 6% smaller than in the measured structure from which it began. The calculation leaves out thermal and zero-point expansion.", "The magnetic order is undecided, since the lowest states are too close to rank with confidence. The spins lie 7.0 Å or more apart and hardly couple, so they would be paramagnetic at all but the lowest temperatures.", "The gap depends on the order: in r²SCAN+rVV10 and on the same k-points, another state, with opposed spins and no net moment, has a gap that is 0.08 eV wider."]}, "run_times": {"this_property": ["HSE06 single point with band energies (73 atoms, 12 k-points, bands at 6 k-points, spin-polarised): 62 s on 32 vCPUs (AMD EPYC)."]}}